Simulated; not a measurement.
{"formula": "La5Al5Sn", "space_group": "P-6m2", "property": "orbital make-up of the electronic states", "method": {"name": "r²SCAN, with Löwdin's projections of the states", "program": "our DFT code", "known_error": "In our tests on 61 crystals, our DFT code and VASP agreed within 0.05 eV on a centre and 1 point on a share nine times in ten, but another choice of orbitals often changes a share by 10 to 60% of itself, and typically moves a centre by 0.1 eV, or by 0.3 for an early metal's d and 0.7 for a metal's p."}, "notes": ["Our DFT code projects the states on free atoms' orbitals, made orthogonal by Löwdin's method, and our own script averages over energy, so counts and shares are approximate.", "A shell's centre is the mean energy of the middle 80% of its filled states, over all its element's atoms, and its marks are the means around their 10% and 90% points. Its count includes its share of the bonds, so a formally empty shell has one too.", "Energies are from the Fermi level, and states are counted down to −12 eV, or −17 for La 5d, Al 3p, Sn 5s and Sn 5p. A shell may have gaps between its marks, so its centre is a mean and needn't be a level. Weight in a distant band can pull a mark far out, and the centre too.", "Densities of states are of both spins, and are converged to about 5%, except beside narrow peaks and in dips. Those at the Fermi level are averaged over about 0.1 eV, so beside a steep edge they take in its tail.", "The rest of the states lies in shells that aren't named, such as most elements' outer s, or in no orbital, as between the atoms. Most metals' empty p shells aren't projected on, so their neighbours' counts and shares take in part of that weight.", "The d shell of La is wide enough to take in part of the neighbours' states, so its weight in the filled states and at the Fermi level can be too high.", "The f shell of La is empty in the free atom, so its count is mixed in from other states, and its weight in the filled states and at the Fermi level depends much on the projection.", "These states are calculated without spin–orbit coupling, which would split Sn 5p."], "structure": {"cell": {"a": 5.659, "c": 10.504}, "sites": [["La", "1a", 0, 0, 0], ["La", "2h", "1/3", "2/3", 0.3218], ["La", "2i", "2/3", "1/3", 0.2075], ["Al", "2g", 0, 0, 0.2956], ["Al", "3k", 0.8276, 0.1724, 0.5], ["Sn", "1c", "1/3", "2/3", 0]], "relaxed_in": "r²SCAN", "starting_structure": "a calculated one from the Alexandria database"}, "values": {"filled_shells": {"La 5d": {"electrons_per_atom": 2.3, "centre_eV": -1.74, "lower_mark_eV": -5.1, "upper_mark_eV": -0.2}, "La 4f": {"electrons_per_atom": 0.1, "centre_eV": -1.18, "lower_mark_eV": -3.4, "upper_mark_eV": -0.2}, "Al 3p": {"electrons_per_atom": 2.1, "centre_eV": -2.62, "lower_mark_eV": -6.6, "upper_mark_eV": -0.7}, "Sn 5s": {"electrons_per_atom": 1.4, "centre_eV": -7.07, "lower_mark_eV": -7.3, "upper_mark_eV": -6.5}, "Sn 5p": {"electrons_per_atom": 2.9, "centre_eV": -1.75, "lower_mark_eV": -2.6, "upper_mark_eV": -1.0}}, "states_at_the_fermi_level_per_eV_per_atom": 0.74, "mean_states_per_eV_per_atom_in_ranges_from_the_fermi_level": {"−1.5 to 0 eV": 0.62, "−0.3 to 0 eV": 0.65, "0 to 0.3 eV": 0.79, "0 to 1.5 eV": 0.98}, "shares_at_the_fermi_level_percent": {"La 5d": 66, "Al 3p": 18, "La 4f": 6, "Sn 5p": 2, "the rest": 9}, "states_at_the_fermi_level_per_eV_per_atom_of_its_element": {"La 5d": 1.07, "La 4f": 0.1, "Al 3p": 0.29, "Sn 5s": 0.034, "Sn 5p": 0.13}}, "ground_state": {"method": "r²SCAN", "program": "our DFT code", "energy_above_hull_meV_per_atom": 11, "magnetic_order": "none"}, "notes_on_the_results": {"notes": ["Within 1.5 eV of the Fermi level the density of states, per eV and atom and averaged over about 0.1 eV, is highest (2.09) at the upper end of that range. Within 1.5 eV of the Fermi level it is lowest (0.36) at −0.60 eV."]}, "run_times": {"this_property": ["Our DFT code, r²SCAN single point with density of states (11 atoms, 196 k-points, 1,372-point k-mesh for the density of states): 33 s on 16 vCPUs (AMD EPYC)."]}}